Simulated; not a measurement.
{"formula": "MgAl2O4", "space_group": "P3m1", "property": "surface energy and band edges", "of": {"face": "(1 1 -2 0)", "termination": "half a plane of AlO2, with MgAlO2 at 1.48 Å beneath it as cut"}, "method": {"name": "r²SCAN on a slab, with HSE06 for the band edges that are marked so", "program": "dft", "known_error": "In our tests on ten faces, ionisation energies were on average 0.4 eV off in HSE06 and 0.8 in r²SCAN, and up to 1.1 and 1.7 too low (MgO), and seven faces' affinities 0.3 and 0.4 eV off on average, and up to 0.9 and 1.2; the surface energy is untested."}, "notes": ["The band edges are the crystal's own, and leave out the face's states in the gap.", "The cut leaves half of one plane on each side, and a face that ends in a whole plane can have very different values.", "The cut breaks 23.1 Al–O (1.81 to 2.04 Å) and 1.4 Mg–O (1.91 Å) bonds per nm², for the two new faces together.", "The slab is bare and stoichiometric. A learned potential (PET-OMat) chose its cut and starting positions, from which r²SCAN relaxed it, with its middle held. A reconstruction may have been missed.", "The remaining notes are on the crystal's structure and ground state.", "The gap in r²SCAN is typically 20 to 30% too narrow, by our tests."], "caution": "Some of these results are doubtful; see the notes after them.", "values": {"surface_energy_J_per_m2": 2.14, "ionisation_energy_eV": 7.38, "electron_affinity_eV": 1.7, "ionisation_energy_hse06_eV": 8.14, "electron_affinity_hse06_eV": 1.46, "gap_at_face_eV": 3.67, "filled_surface_states_above_valence_top_eV": 0.84, "empty_surface_states_below_conduction_bottom_eV": 1.17, "tensile_surface_stress_averaged_over_directions_N_per_m": -0.2, "outer_atoms_move_out_from_slab_middle_A": {"O": {"least": -1.61, "greatest": 0.09}, "Al": {"least": -0.38, "greatest": -0.22}}}, "measured": ["Measured on MgAl2O4 (spinel, Fd-3m): mean surface energy 1.8 J/m² (surface enthalpy, average over faces, derived indirectly, oxide melt solution calorimetry).", "Measured on MgAl2O4 (spinel, Fd-3m): mean surface energy 1.8 J/m² (surface enthalpy, derived indirectly, oxide melt solution calorimetry)."], "structure": {"cell": {"a": 5.713, "c": 14.005}, "sites": [["Mg", "1a", 0, 0, 0], ["Mg", "1a", 0, 0, 0.2491], ["Mg", "1a", 0, 0, 0.6223], ["Mg", "1b", "1/3", "2/3", 0.3379], ["Mg", "1b", "1/3", "2/3", 0.58], ["Mg", "1c", "2/3", "1/3", 0.9178], ["Al", "1b", "1/3", "2/3", 0.9611], ["Al", "1c", "2/3", "1/3", 0.2931], ["Al", "1c", "2/3", "1/3", 0.6696], ["Al", "3d", 0.1689, 0.8311, 0.7933], ["Al", "3d", 0.5002, 0.4998, 0.1267], ["Al", "3d", 0.8361, 0.1639, 0.458], ["O", "1a", 0, 0, 0.3857], ["O", "1a", 0, 0, 0.8584], ["O", "1b", "1/3", "2/3", 0.1967], ["O", "1b", "1/3", "2/3", 0.7219], ["O", "1c", "2/3", "1/3", 0.0558], ["O", "1c", "2/3", "1/3", 0.5405], ["O", "3d", 0.1539, 0.8461, 0.5301], ["O", "3d", 0.1845, 0.8155, 0.0472], ["O", "3d", 0.481, 0.519, 0.8726], ["O", "3d", 0.5206, 0.4794, 0.3808], ["O", "3d", 0.815, 0.185, 0.2042], ["O", "3d", 0.8369, 0.1631, 0.7171]], "relaxed_in": "r²SCAN", "starting_structure": "a calculated one from the Materials Project", "slab": {"atoms": 252, "thickness_A": 17.1, "surface_cell": {"a": 9.9, "b": 14.01, "gamma": 90.0}}}, "ground_state": {"method": "r²SCAN", "program": "dft", "energy_above_hull_meV_per_atom": 9, "magnetic_order": "none"}, "notes_on_the_results": {"notes": ["Relaxing forms new Al–O bonds of 1.72 Å in place of severed ones.", "It moves O atoms by up to 2.8 Å, so the values are of a face that has rearranged, and may no longer end as it was cut.", "The surface stress isn't converged with thickness: a thinner slab gives -0.4 N/m.", "Another cut of this face gives 2.21 J/m².", "The remaining notes are on the crystal's structure and ground state.", "The crystal lies 9 meV per atom above another structure of this formula, a measured one (COD 9005807) in space group Fd-3m."]}, "run_times": {"this_property": ["The learned potential PET-OMat, first guess at the structure, which DFT may not use (42 atoms): 16 s on 4 vCPUs (AMD EPYC).", "The learned potential PET-OMat, screening and relaxations of candidate slabs, 9 runs: from 9 s (at most 128 atoms) to 9.8 min (at most 200 atoms, 6 faces) on 16 vCPUs, summing to 42 min.", "r²SCAN single point, 26 runs: from 17 s (168 atoms, 2 k-points, cell with vacuum) to 22 min (210 atoms, 40 k-points, cell with vacuum) on 16 vCPUs, summing to 2.1 h.", "r²SCAN single point, 6 runs (42 atoms): from 28 s (32 k-points) to 2.0 min (48 k-points) on 4 vCPUs (Intel Xeon), summing to 7.4 min.", "r²SCAN relaxation in a fixed cell, 7 runs (cell with vacuum): from 84 s (168 atoms, 4 k-points, 6 steps) to 14 min (210 atoms, 21 k-points, 6 steps) on 16 vCPUs (Intel Xeon), summing to 34 min.", "HSE06 single point with band energies (42 atoms, 36 k-points, bands at 1 k-point): 25 s on 16 vCPUs (AMD EPYC).", "r²SCAN single point with band energies (42 atoms, 36 k-points, bands at 1 k-point): 27 s on 4 vCPUs (Intel Xeon).", "r²SCAN single point with band energies, 2 runs (252 atoms, 6 k-points, bands at 14 k-points, cell with vacuum): 3.4 min each on 16 vCPUs (AMD EPYC).", "HSE06 single point, 3 runs (cell with vacuum): from 87 s (168 atoms, 2 k-points) to 7.5 min (126 atoms, 8 k-points) on 16 vCPUs, summing to 16 min.", "Together these used 60 vCPU-hours.", "These runs were for 8 cuts of its faces together."]}}